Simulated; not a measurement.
{"series": "Capture at the levels of P_N in wurtzite AlN", "what_changes": "the charge", "about": "These values are gathered from the members' own records, and the series may have further members that aren't given here. A pair of members is compared in the methods that have both. The methods disagree on it if two put it in opposite orders, each by more than any stated margin, and it's otherwise too close to tell if one is within that margin. Signs are counted likewise. A percentage is null where the mean size is within the margin. Agreement between methods doesn't show that they're right.", "quantities": [{"quantity": "the level above the valence band, in eV", "methods_and_checks": ["DFT, in supercells of 120 to 224 sites, with the screened hybrid HSE06, r²SCAN with 1/ε∞ of exact exchange (DD-r²SCAN), the middle-range hybrid HISS and plain r²SCAN. Each has its own band edges and its own curves, along the line between the two charges' minima. A small v is a vacancy. HSE06's levels passed their lab check, missing 55 measured ones, mostly in Si, Ge and GaN, by 0.13 eV on average (10% of the gap), while HISS's and r²SCAN's failed it. HSE06's differences within a host missed by 0.14 eV, nearly their own mean size, its only three in oxides were about 0.4 eV too shallow, and no gate oxide or silicon nitride was checked."], "members": [{"member": "(+4/+3)", "note": "Its own record has further notes. In P_N(+4), P has left its site. It's outside the gap in r²SCAN. The search for starts, in HSE06 or r²SCAN, met a state well under its own lowest P_N(+4), at this charge or another, in which the host had rearranged further or another defect had formed. That state wasn't taken as a start.", "HSE06": 0.09, "DD-r²SCAN": 0.45, "HISS": 0.54, "r²SCAN": -0.74}, {"member": "(+3/+2)", "note": "Its own record has further notes. It's outside the gap in r²SCAN.", "HSE06": 0.27, "DD-r²SCAN": 0.75, "r²SCAN": -0.16}, {"member": "(+2/+1)", "note": "Its own record has further notes. It's outside the gap in r²SCAN.", "HSE06": 0.55, "DD-r²SCAN": 0.89, "HISS": 0.95, "r²SCAN": -0.21}, {"member": "(+1/0)", "HSE06": 0.93, "DD-r²SCAN": 1.4, "HISS": 1.3, "r²SCAN": 0.48}]}, {"quantity": "the mean of the two charges' relaxation energies, in eV", "methods_and_checks": ["DFT, in supercells of 120 to 224 sites, with the screened hybrid HSE06, r²SCAN with 1/ε∞ of exact exchange (DD-r²SCAN), the middle-range hybrid HISS and plain r²SCAN. Each has its own band edges and its own curves, along the line between the two charges' minima. A small v is a vacancy. These missed their lab check: 20 in HSE06, mostly in GaN, were too large by 0.17 eV on average (53% of their mean), as an offset and not a factor, though changes within a host were good to 28%."], "members": [{"member": "(+4/+3)", "note": "Its own record has further notes. In P_N(+4), P has left its site. r²SCAN's rests on an extended curve.", "HSE06": 1.97, "DD-r²SCAN": 2.08, "HISS": 2.23, "r²SCAN": 1.78}, {"member": "(+3/+2)", "note": "Its own record has further notes.", "HSE06": 0.82, "DD-r²SCAN": 0.89, "HISS": 0.94, "r²SCAN": 0.73}, {"member": "(+2/+1)", "note": "Its own record has further notes. r²SCAN's rests on an extended curve.", "HSE06": 2.12, "DD-r²SCAN": 2.23, "HISS": 2.41, "r²SCAN": 1.89}, {"member": "(+1/0)", "note": "r²SCAN's rests on an extended curve.", "HSE06": 0.76, "DD-r²SCAN": 0.83, "HISS": 0.89}]}, {"quantity": "the classical barrier to capturing a hole, in eV, where the level is in the gap and the curves give one under 2.5", "methods_and_checks": ["DFT, in supercells of 120 to 224 sites, with the screened hybrid HSE06, r²SCAN with 1/ε∞ of exact exchange (DD-r²SCAN), the middle-range hybrid HISS and plain r²SCAN. Each has its own band edges and its own curves, along the line between the two charges' minima. A small v is a vacancy. These missed their lab check: half of 16 in HSE06 were 0.12 to 2.3 eV where the measured activation energy is under 0.09, so a high one doesn't show that the real capture is slow."], "members": [{"member": "(+4/+3)", "note": "Its own record has further notes. In P_N(+4), P has left its site."}, {"member": "(+3/+2)", "note": "Its own record has further notes.", "HSE06": 0.09, "DD-r²SCAN": 0.0, "HISS": 0.02}, {"member": "(+2/+1)", "note": "Its own record has further notes.", "DD-r²SCAN": 0.07}, {"member": "(+1/0)", "note": "HSE06's, DD-r²SCAN's, HISS's and r²SCAN's rest on an extended curve.", "HSE06": 0.03, "r²SCAN": 0.01}]}]}